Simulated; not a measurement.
{"formula": "YbMnF5", "space_group": "C2/c", "property": "a calculation that gave no result", "of": {"calculation": "a fit to the energies of spin orders", "settings": {"transition": "Curie"}}, "method": {"name": "a fit to the energies of spin orders, for the crystal as relaxed in r²SCAN+U (U = 1.7 eV on Mn)", "program": "The DFT code for the ground state"}, "notes": ["The remaining notes are on the crystal's structure and ground state.", "r²SCAN binds trivalent Yb too weakly, by about 0.6 eV for each Yb atom beyond its usual error, and divalent YbCl₂ by 0.4, in our tests against measurement. It also puts Yb's filled 4f levels too high, which narrows the gap of a compound of divalent Yb or closes it.", "Beside the open 4f shell of trivalent Ce, Eu or Yb, the gap in r²SCAN+U usually opens at the 4f levels, and was 4 to 8 times too narrow in our tests on five oxides.", "r²SCAN+U can choose the wrong magnetic order, or give one to a crystal that really has none."], "caution": "The crystal's structure or ground state is in some doubt; see the notes after the results.", "structure": {"cell": {"a": 8.987, "b": 6.778, "c": 7.527, "beta": 113.84}, "sites": [["Yb", "4e", 0, 0.4501, 0.25], ["Mn", "4a", 0, 0, 0], ["F", "4e", 0, 0.1198, 0.25], ["F", "8f", 0.0134, 0.3171, 0.964], ["F", "8f", 0.2434, 0.0342, 0.6282]], "relaxed_in": "r²SCAN+U (U = 1.7 eV on Mn)", "starting_structure": "a guess, made by putting other elements into another crystal's structure, and relaxing or resizing it with learned potentials"}, "ground_state": {"method": "r²SCAN+U", "program": "dft", "energy_above_hull_meV_per_atom": 41, "magnetic_order": "ferrimagnetic", "kind_of_order_is_decided_in_this_method": false}, "notes_on_the_results": {"notes": ["The calculation in r²SCAN+U (U = 1.7 eV on Mn) gave no ordering temperature. The couplings were to be fitted to the energies of collinear orders. 13 runs were made, in cells of up to 28 atoms, of which 5 are left out, for moments that changed their sizes or directions. The k-meshes have 60 to 100 points. That leaves too few to fix the couplings, so there are no values. Spins that turn over or change size with their order don't follow a Heisenberg model.", "The remaining notes are on the crystal's structure and ground state.", "Learned potentials relaxed some other structures of this formula and put them higher, and DFT didn't calculate them, so one may still be lower.", "The magnetic order is undecided, since the lowest states are too close to rank with confidence.", "The gap depends on the order: in r²SCAN+U and on the same k-points, another state, with opposed spins and no net moment, has a gap that is 0.06 eV wider."]}, "run_times": {"this_calculation": ["r²SCAN+U single point, 13 runs (spin-polarised): from 20 s (14 atoms, 100 k-points) to 42 min (28 atoms, 60 k-points) on 16 vCPUs, summing to 4.1 h.", "r²SCAN+U single point, with its SCF unconverged, 2 runs (28 atoms, 60 k-points, spin-polarised): 3.2 to 5.5 min each on 16 vCPUs.", "Together these used 68 vCPU-hours."]}}